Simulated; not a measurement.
{"formula": "Y2IrZn16", "space_group": "R3m", "property": "Mössbauer parameters", "of": {"nucleus": "193Ir"}, "method": {"name": "r²SCAN", "program": "dft", "known_error": "These runs use's own PAW data, which differ from the ground state's."}, "notes": ["Spin–orbit coupling is left out, which can move the gradients at and beside Ir. In our tests it moved some heavy elements' by next to nothing, and Bi's in Bi₂Se₃ by over half."], "structure": {"cell": {"a": 8.854, "c": 12.953}, "sites": [["Y", "3a", 0, 0, 0], ["Y", "3a", 0, 0, 0.3319], ["Ir", "3a", 0, 0, 0.5609], ["Zn", "3a", 0, 0, 0.762], ["Zn", "9b", 0.1642, 0.8358, 0.4931], ["Zn", "9b", 0.1653, 0.8347, 0.1457], ["Zn", "9b", 0.1721, 0.8279, 0.8432], ["Zn", "18c", 0.0455, 0.3784, 0.3256]], "relaxed_in": "r²SCAN", "starting_structure": "a calculated one from the Alexandria database"}, "values": {"sites": {"Ir": {"isomer_shift_mm_per_s": -0.74, "quadrupole_splitting_mm_per_s": -0.33, "Vzz_1e21_V_per_m2": -2.15, "asymmetry": 0, "Vzz_axis": "along c (towards a neighbouring Zn)"}}}, "ground_state": {"method": "r²SCAN", "program": "dft", "energy_above_hull_meV_per_atom": 14, "magnetic_order": "none"}, "notes_on_the_results": {"notes": ["The parameters are for atoms at rest. Velocities are for the γ ray of 73 keV. The splitting has the sign of eQVzz, for the ground level's tabulated quadrupole moment Q of +751 mb (Stone, IAEA, INDC(NDS)-0833, 2021).", "At Ir, a coarser mesh of k-points changes the quadrupole splitting by 0.08 mm/s.", "By Löwdin's projections in the DFT code, Ir's d orbitals hold 8.57 electrons, and dxy + dx²−y² − (dxz + dyz)/2 − dz² is 0.00, with z along the axis of Vzz. These counts move charge from anions to cations, so they compare only between sites with like neighbours, and to about 0.03 electron. A positive imbalance makes Vzz more positive, but uneven p orbitals, which aren't counted, often outweigh it.", "The isomer shift is against Ir metal, from the density at the nucleus by a straight line that is fitted to the measured shifts of 7 sites. So few sites make the known error itself unsure, and five of them are complex ions, which we calculated in salts of our own choice."]}, "run_times": {"this_property": ["r²SCAN single point with electric field gradients (19 atoms, 704 k-points): 2.4 min on 4 vCPUs (Intel Xeon).", "r²SCAN single point with electric field gradients on a coarser k-mesh as a check (19 atoms, 400 k-points): 70 s on 4 vCPUs (Intel Xeon).", "r²SCAN single point (19 atoms, 400 k-points): 47 s on 16 vCPUs (Intel Xeon).", "Together these used 27 vCPU-minutes."]}}